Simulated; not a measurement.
{"formula": "KV2IO8", "space_group": "C2/m", "property": "Bader charges", "method": {"name": "r²SCAN, with Bader's analysis of the density", "program": "our DFT code", "known_error": "In our tests on over 100 crystals, our DFT code's and VASP's mean charges of an element differed by 0.01 e in the median, and by about 0.3 e at most, in perchlorates, where our DFT code's match a calculation with all the electrons."}, "notes": ["Sites are numbered by element in the order of the structure's list, and are given only where an element's atoms differ by 0.05 e or more.", "A Bader charge is not an oxidation state: in a salt it's usually smaller, and in an alloy it also counts how the atoms share the space.", "Our own script averages the atoms' charges, and gives any maximum of the density on a bond between two like atoms of a non-metal or metalloid to those atoms.", "The values leave out spin–orbit coupling.", "The remaining notes are on the crystal's structure and ground state.", "The gap in r²SCAN is typically 20 to 30% too narrow, by our tests."], "structure": {"cell": {"a": 8.817, "b": 5.753, "c": 7.861, "beta": 93.41}, "sites": [["K", "2a", 0, 0, 0], ["V", "4i", 0.3732, 0, 0.7087], ["I", "2c", 0, 0, 0.5], ["O", "4i", 0.2319, 0, 0.545], ["O", "4i", 0.3039, 0, 0.8934], ["O", "8j", 0.0161, 0.2459, 0.3101]], "relaxed_in": "r²SCAN", "starting_structure": "a calculated one from the Alexandria database"}, "values": {"mean_charges_e": {"K": 0.91, "V": 2.25, "I": 2.82, "O": -1.03}, "charges_of_unlike_sites_e": {"O1": -1.04, "O2": -0.88, "O3": -1.09}, "mean_basin_volumes_Å3": {"K": 20.9, "V": 7.9, "I": 12.3, "O": 17.8}}, "ground_state": {"method": "r²SCAN", "program": "our DFT code", "energy_above_hull_meV_per_atom": 78, "magnetic_order": "none"}, "notes_on_the_results": {"notes": ["The basins leave out 4% of the cell, where the density is under 0.001 electrons per bohr³."]}, "run_times": {"this_property": ["Our DFT code, r²SCAN single point with Bader charges (12 atoms, 196 k-points): 50 s on 4 vCPUs (Intel Xeon)."]}}